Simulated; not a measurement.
{"formula": "BiSe2", "space_group": "C2/m", "property": "point defect", "of": {"defect": "F on Se's site", "site": ["Se", "4i", 0.351, 0, 0.3911]}, "method": {"name": "HSE06 supercell at one k-point, with the atoms held where r²SCAN+rVV10 left them after a search in PBEsol, and corrected for its size", "program": "VASP 6.6.1, with our DFT code for the band gap and the permittivities, and pydefect 0.10.1 for the correction"}, "notes": ["Charges from +1 to −1 were calculated, in a supercell of 48 atoms whose images lie 11.5 Å apart. There, at one mean-value k-point, away from Γ, VASP relaxed twelve defect structures with PBEsol, and then, with r²SCAN+rVV10, the best at each charge that the defect held. A relaxation stops, often at its first step in the second functional, once it is predicted to gain under 4 meV more in the first or 8 meV in the second, and that gain is counted. One that runs out of steps may have up to 50 meV left. The size correction (after Kumagai and Oba) uses a static permittivity of 13 to 93 by axis. Of two sites it is on the one that is lowest at a charge of +1, by 0.65 eV in PBEsol. Its other charges were started only there, and on another site its levels may differ.", "Only the nearest neighbours are listed, so longer bonds may be left out.", "A shallow level's depth isn't the hybrid's own, since the model takes its mass and permittivity from the study in r²SCAN.", "The remaining notes are on the crystal's structure and ground state.", "The ground state's two gaps alone don't show whether spin–orbit coupling has inverted the bands.", "Without spin–orbit coupling, the gap in r²SCAN+rVV10 of a compound of Pb, Bi or Po can be far wider than the real one, as it is in PbTe and Bi₂Te₃.", "With spin–orbit coupling a gap in r²SCAN+rVV10 is usually too narrow, unless the bands are inverted, so it needn't be nearer the real one than the gap without."], "caution": "Some of these results are doubtful; see the notes after them.", "structure": {"cell": {"a": 11.213, "b": 4.103, "c": 8.035, "beta": 107.4}, "sites": [["Bi", "4i", 0.1013, 0, 0.3275], ["Se", "4i", 0.351, 0, 0.3911], ["Se", "4i", 0.3903, 0, 0.9299]], "relaxed_in": "r²SCAN+rVV10", "starting_structure": "a calculated one from the Alexandria database"}, "values": {"host_band_gap_eV": 1.03, "stable_charges": [1, 0], "transition_levels": [{"charges": "+1/0", "above_valence_band_eV": 1.03, "below_conduction_band_eV": 0.0, "kind": "shallow donor"}]}, "ground_state": {"method": "r²SCAN+rVV10", "program": "our DFT code", "energy_above_hull_meV_per_atom": 37, "magnetic_order": "none"}, "notes_on_the_results": {"notes": ["VASP then ran HSE06 on three of the defect's structures and on the perfect cell, with the atoms held. Those are the states that were stable in r²SCAN or might become so, and the hybrid hasn't tested any other charge. The valence-band top is the perfect cell's highest level, moved by r²SCAN's step from its k-point to the true top, and the gap of 1.0 eV is HSE06's by our DFT code. These values leave out spin–orbit coupling, which narrows the ground state's gap by 0.50 eV.", "As the Fermi level rises through the gap, the defect's charge goes from +1 to 0. (+1/0) is shallow: no deeper state of its electron was found, and a hydrogen-like model with a calculated band mass of 0.19 free-electron masses binds it by under 0.01 eV. No negative state was found to be stable in the gap (though the crossing (+1/−1) lies only 0.22 eV inside the conduction band).", "Counting from the valence-band top, the study from r²SCAN+rVV10's energies, in the same gap, has (+1/0) shallow, under 0.01 eV from the conduction-band bottom by a hydrogen-like model.", "At a charge of +1, it has 3 Bi at 2.20 to 2.86 Å, where Se had 3 Bi at 2.69 to 2.98 Å and 1 Se at 3.28 Å (of which 1 Se is now 3.64 Å away), and lies 0.7 Å off the site.", "In HSE06 some of the charge is in a band at a charge of 0, so that state is left out.", "These further numbers aren't settled. A state at a charge of 0 isn't counted, since some of the charge is in a band. If it is counted, then by HSE06's own states, at +1, 0 and −1, (+1/0) lies 0.40 eV inside the conduction band. The energy of so spread an electron depends on the cell. At its one k-point, the perfect crystal's lowest empty level lies 0.57 eV above the conduction-band bottom, and the electron gains up to 0.09 eV by exchange with itself.", "The remaining notes are on the crystal's structure and ground state.", "The crystal's relaxation moved far from the starting structure.", "The crystal's relaxation began in space group P-1 with 6 atoms in the primitive cell, and ended within 0.03 Å of the higher symmetry of space group C2/m.", "Another structure of this formula, one from the Materials Project in space group C2/m too but with its atoms arranged differently, lies 22 meV per atom below the crystal."], "on_the_method": {"known_error": "Twenty donors' levels were 0.13 eV from measured ones on average, but the eight deeper than 0.1 eV were 0.3 off and the worst 1.2."}}, "run_times": {"this_property": ["Our DFT code, r²SCAN single point, 2 runs (6 atoms): 9 s (64 k-points) and 16 s (216 k-points) on 4 vCPUs (AMD EPYC).", "Our DFT code, r²SCAN single point with band energies (6 atoms, 160 k-points, bands at 371 k-points): 13 s on 16 vCPUs (AMD EPYC).", "Our DFT code, r²SCAN single point with band energies, 4 runs (6 atoms, 160 k-points): from 15 s (bands at 45 k-points) to 19 s (bands at 15 k-points) on 4 vCPUs (AMD EPYC), summing to 71 s.", "Our DFT code, HSE06 single point with band energies (6 atoms, 105 k-points, bands at 8 k-points): 3.0 min on 16 vCPUs (AMD EPYC).", "Our DFT code, r²SCAN single point with band energies (6 atoms, 120 k-points, bands at 4 k-points): 11 s on 4 vCPUs (AMD EPYC).", "Our DFT code, r²SCAN DFPT Γ-point phonons, permittivity and Born charges with their ground state (6 atoms, 160 k-points, 972-point k-mesh for the density and further k-points of its own for the field's response): 88 s on 16 vCPUs (AMD EPYC).", "pydefect, finite-size charge corrections, 16 runs: 2 to 4 s each on 4 vCPUs, summing to 44 s.", "Its runs, timed or not, include those on the perfect crystal, and the semilocal search for the defect's structures."]}}